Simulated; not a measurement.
{"formula": "LaVO4", "space_group": "P2_1/c", "property": "Bader charges", "method": {"name": "r²SCAN, with Bader's analysis of the density", "program": "our DFT code", "known_error": "In our tests on over 100 crystals, our DFT code's and VASP's mean charges of an element differed by 0.01 e in the median, and by about 0.3 e at most, in perchlorates, where our DFT code's match a calculation with all the electrons."}, "notes": ["A Bader charge is not an oxidation state: in a salt it's usually smaller, and in an alloy it also counts how the atoms share the space.", "Our own script averages the atoms' charges, and gives any maximum of the density on a bond between two like atoms of a non-metal or metalloid to those atoms.", "The remaining notes are on the crystal's structure and ground state.", "A real form can lie above another if it is made at high pressure or temperature. DFT can also misrank two forms, as r²SCAN puts rutile above anatase, and hcp Co above bcc.", "In our tests on thirteen oxides of pentavalent V, the gap in r²SCAN was from 13% narrower than the measured one to 30% wider, and more often wider."], "caution": "The crystal's structure or ground state is in some doubt; see the notes after the results.", "values": {"mean_charges_e": {"La": 2.28, "V": 2.25, "O": -1.13}, "mean_basin_volumes_Å3": {"La": 17.9, "V": 7.4, "O": 14.6}}, "structure": {"cell": {"a": 6.723, "b": 7.29, "c": 8.399, "beta": 125.72}, "sites": [["La", "4e", 0.1756, 0.1564, 0.2781], ["V", "4e", 0.3137, 0.6649, 0.1988], ["O", "4e", 0.1115, 0.6562, 0.6141], ["O", "4e", 0.1815, 0.0016, 0.7541], ["O", "4e", 0.3424, 0.6054, 0.0181], ["O", "4e", 0.3911, 0.2203, 0.1184]], "relaxed_in": "r²SCAN", "starting_structure": "a measured one from the Crystallography Open Database"}, "ground_state": {"method": "r²SCAN", "program": "our DFT code", "energy_above_hull_meV_per_atom": 10, "magnetic_order": "none"}, "notes_on_the_results": {"notes": ["The remaining notes are on the crystal's structure and ground state.", "The crystal lies 10 meV per atom above another structure of this formula, one from the Materials Project in space group I4_1/amd."]}, "run_times": {"this_property": ["Our DFT code, r²SCAN single point with Bader charges (24 atoms, 120 k-points): 13 s on 16 vCPUs (AMD EPYC)."]}}